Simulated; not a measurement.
{"material": "ZrO2 with Ga on 3.12% of the cation sites and Nb on 3.12% of the cation sites, stress-free", "series": ["Fluorite oxides with 1 Ga on cation sites and 1 Nb on cation sites, in a cell of 32 formula units, stress-free: the host changes", "ZrO2 with 1 X on cation sites and 1 Nb on cation sites, in a cell of 32 formula units, stress-free: the element X changes", "ZrO2 with 1 Ga on cation sites and 1 X on cation sites, in a cell of 32 formula units, stress-free: the element X changes", "ZrO2 with n Ga on cation sites and n Nb on cation sites, in a cell of 32 formula units, stress-free: the number n changes"], "method": "Plane-wave PAW DFT in our DFT code, with static nuclei, in a neutral periodic cell of 32 formula units, Zr30GaNbO64. Structures were searched with the learned potential PET-MAD, which also proposed the steps, and relaxed on r²SCAN+rVV10's forces at the k-point (¼, ¼, ¼). Values in r²SCAN, PBEsol and LDA are each relaxed again in that functional, on its own lattice, and HSE06's are single points on the r²SCAN+rVV10 structures. Energies, gaps and charges are taken on four k-points that include Γ, after a search for lower electronic states, which also tries spin in the main method, and in the others if the gap is narrow. A gap is between the last filled and the first empty level there, a defect's included. The smooth cutoff is centred at 570 eV, or 510 eV in HSE06. The cell's edges are free and its angles held. The polar phase's long axis is a, its polar and spacer layers alternate along b, and its polar axis is c. Space groups are those of the pure oxides. The starting state was tested for a plateau by relaxing its atoms further, towards 0.001 eV/Å, and then its cell if they moved, and any fall of over 0.5 meV per formula unit was kept. The reversed states and any minimum on a route weren't tested so. The cations are in one fixed quasi-random arrangement. Coordinations are Hoppe's effective ones, with their weighted bond lengths. The dopants' and vacancies' sites aren't searched again in the reversed state, so it can differ in energy. Uniform reversal is a climbing elastic band on which the rows of anions along c are held in step, as is the ions' net shift along a and b. The atoms are otherwise free. A barrier is its top over the starting state. That top wasn't tested for a second unstable direction, so a lower way may lie beside it. The polarisation is half the charge that a reversal moves along c, by Berry phases. Those phases, and the images' and the reversed state's energies, are at (¼, ¼, ¼). The steepest slope is the field along c at which the band's own path would run downhill throughout. Nothing is relaxed in a field, so it only estimates the intrinsic coercive field. Real films switch by nuclei and moving walls, at lower fields. The free path holds no atoms, and its barrier depends on the cell's size. It was searched with PET-MAD, on which its way between the saddles rests. The other methods have only the saddle that is highest in the main one.", "known_errors": ["The checks against measurements give mean differences, for r²SCAN+rVV10 unless another method is named. Our marks were set beforehand. A value's is in brackets, and changes between compositions or stresses have to be within 50% of their size, with 80% going the right way.", "The polarisation by the tetragonal route, against spontaneous ones inferred from Y-doped HfO2 films: 12% off on 3 values (mark 20%). This met our marks.", "That polarisation, against √3 times the remanent one of (111) HfO2 films with Ce, Y or Zr: 2.1 times as large on 5 values (mark 20%); the changes are 46% off; 2 of 2 go the right way. This missed our marks. A remanent value counts only the part of a film that is polar and switches.", "The steepest slope of a uniform reversal's energy against its polarisation, on the route where it's least, against the coercive fields along c of (111) HfO2 films with Ce, Y or Zr: 7.7 times as large on 5 values (mark 50%). This missed our marks. Films switch by nuclei and moving walls.", "Barriers have no measured values. Other dopants weren't checked, nor the effects of vacancies or strain.", "VASP's r²SCAN+rVV10 differs by 4% on 22 barriers (of 74 meV per formula unit on average).", "In undoped crystals, on 24 barriers (of 106 meV per formula unit on average), the differences from the RPA are 5% for r²SCAN+rVV10, 7% for r²SCAN, 5% for PBEsol, 9% for LDA and 12% for HSE06.", "The free path is searched twice, the second time harder, and the lower sound one is kept. ", "Our DFT code warns that the Berry phases' mesh is coarse, but 2×2×4 k-points changed 15 polarisations by 0.3% at most.", "Another quasi-random arrangement of the dopants changed 48 uniform barriers by 11% on average, and 37 meV per formula unit at most."], "doubts": ["Some of these results are doubtful; see the notes after them."], "starting_state": {"r²SCAN+rVV10": {"a_b_c_A": [5.271, 5.048, 5.073], "volume_per_cation_site_A3": 33.75, "by_element": {"Ga": {"coordination": 5.4, "bond_A": 2.016, "bader_charge_e": 2.01}, "Zr": {"coordination": 6.7, "bond_A": 2.143, "bader_charge_e": 2.69}, "Nb": {"coordination": 6.3, "bond_A": 2.038, "bader_charge_e": 2.88}, "O": {"coordination": 3.3, "bond_A": 2.134, "bader_charge_e": -1.34}}, "mean_anion_shifts_from_fluorite_A": {"tetragonal_along_a": 0.367, "polar_along_c": 0.273, "antipolar_along_c": 0.273}}, "gap_eV": {"r²SCAN+rVV10": 3.54, "HSE06": 4.64}}, "uniform_reversal": {"by the tetragonal structure": {"motion": "The threefold oxygens go back through their fluorite sites, and the same layers end polar.", "barrier_meV_per_formula_unit": {"r²SCAN": 25.2, "PBEsol": 28.0, "HSE06": 25.1}, "polarisation_uC_per_cm2": {"r²SCAN+rVV10": 51.2, "r²SCAN": 48.8, "PBEsol": 52.1, "LDA": 54.6}, "steepest_slope_as_a_field_there_and_back_MV_per_cm": {"r²SCAN+rVV10": [7.3, 8.0], "r²SCAN": [6.4, 7.1], "PBEsol": [7.5, 8.0], "LDA": [7.9, 8.5]}, "reversed_state's_energy_meV_per_formula_unit": {"r²SCAN+rVV10": 0.0, "r²SCAN": 0.0, "PBEsol": 0.0, "LDA": 0.2}, "r²SCAN+rVV10": {"tetragonal_minimum": "yes", "anions'_mean_travel_against_the_cations_A": 0.548, "effective_charge_of_an_anion_over_that_travel_e": -1.97, "images": {"charge_switched_uC_per_cm2": [0.0, 7.1, 13.8, 20.4, 25.6, 37.3, 49.9, 64.0, 76.3, 81.6, 88.4, 95.4, 102.5], "energy_meV_per_formula_unit": [0.0, 5.0, 15.1, 22.3, 23.9, 16.0, 8.9, 18.2, 27.4, 25.4, 17.1, 5.6, 0.0], "largest_force_left_eV_per_A": 0.04}}, "top": {"r²SCAN+rVV10": {"a_b_c_A": [5.254, 5.077, 5.084], "volume_per_cation_site_A3": 33.91, "by_element": {"Ga": {"coordination": 4.1, "bond_A": 1.916, "bader_charge_e": 2.0}, "Zr": {"coordination": 6.3, "bond_A": 2.132, "bader_charge_e": 2.69}, "Nb": {"coordination": 5.0, "bond_A": 1.973, "bader_charge_e": 2.86}, "O": {"coordination": 3.1, "bond_A": 2.119, "bader_charge_e": -1.34}}, "mean_anion_shifts_from_fluorite_A": {"tetragonal_along_a": 0.328, "polar_along_c": -0.129, "antipolar_along_c": -0.104}}, "gap_eV": {"r²SCAN+rVV10": 3.76, "HSE06": 4.87}}}, "with the layers changing roles": {"motion": "The spacer layers turn polar as the polar ones turn into spacers. Halfway is the Pbcn structure, or the tetragonal one where the antipolar shift vanishes.", "barrier_meV_per_formula_unit": {"r²SCAN+rVV10": 86.7, "r²SCAN": 57.5, "PBEsol": 86.7, "HSE06": 38.8}, "HSE06_along_the_band": {"about": "The r²SCAN+rVV10 top is image 7, where the start is 0. HSE06 was run on each inner image whose r²SCAN+rVV10 energy over the start is positive and exceeds 80% of HSE06's at that top, and its highest counts as its top. Its own path wasn't relaxed.", "energy_by_image_meV_per_formula_unit": {"2": 23.7, "3": 38.8, "4": 38.3, "5": 24.7, "6": 26.0, "7": 23.7, "8": 37.1, "9": 36.6, "10": 21.4}}, "another_way": "In r²SCAN+rVV10 this band keeps an antipolar shift halfway, as the Pbcn structure does. A second band to the same state, begun by the tetragonal structure, has a barrier of 29.1 meV per formula unit. So this route's other values aren't for the lowest way to that state.", "polarisation_uC_per_cm2": {"r²SCAN+rVV10": 51.0, "r²SCAN": 48.6, "PBEsol": 52.0, "LDA": 54.5}, "steepest_slope_as_a_field_there_and_back_MV_per_cm": {"r²SCAN+rVV10": [13.6, 13.4], "r²SCAN": [10.2, 10.2], "PBEsol": [13.3, 13.1]}, "reversed_state's_energy_meV_per_formula_unit": {"r²SCAN+rVV10": -1.2, "r²SCAN": -1.1, "PBEsol": -1.0, "LDA": -1.0}, "no_field": "In LDA the band takes another way, or is too irregular for one.", "antipolar_shift_near_halfway_A": {"r²SCAN+rVV10": 0.35, "r²SCAN": 0.36, "PBEsol": 0.34, "LDA": 0.01}, "r²SCAN+rVV10": {"anions'_mean_travel_against_the_cations_A": 0.546, "effective_charge_of_an_anion_over_that_travel_e": -1.97, "images": {"charge_switched_uC_per_cm2": [0.0, 10.8, 23.0, 33.7, 43.4, 50.9, 51.3, 51.6, 58.8, 68.6, 79.2, 91.4, 102.1], "energy_meV_per_formula_unit": [0.0, 10.7, 40.4, 69.1, 83.6, 86.6, 86.2, 86.9, 83.1, 67.1, 38.5, 9.5, -1.2], "largest_force_left_eV_per_A": 0.04}}, "top": {"r²SCAN+rVV10": {"a_b_c_A": [5.661, 4.978, 5.185], "volume_per_cation_site_A3": 36.54, "by_element": {"Ga": {"coordination": 5.6, "bond_A": 2.001, "bader_charge_e": 2.04}, "Zr": {"coordination": 5.7, "bond_A": 2.094, "bader_charge_e": 2.7}, "Nb": {"coordination": 5.6, "bond_A": 1.98, "bader_charge_e": 2.9}, "O": {"coordination": 2.9, "bond_A": 2.086, "bader_charge_e": -1.34}}, "mean_anion_shifts_from_fluorite_A": {"tetragonal_along_a": 0.556, "polar_along_c": -0.003, "antipolar_along_c": 0.358}}, "gap_eV": {"r²SCAN+rVV10": 4.08, "HSE06": 5.18}}}, "across the cation planes": {"motion": "The threefold oxygens go on through a plane of cations, by the Pbcm structure. That moves charge the opposite way to the other two routes.", "barrier_meV_per_formula_unit": {"r²SCAN+rVV10": 124.7, "r²SCAN": 138.7, "PBEsol": 129.9, "LDA": 125.1, "HSE06": 159.8}, "polarisation_uC_per_cm2": {"r²SCAN+rVV10": 69.4, "r²SCAN": 71.1, "PBEsol": 69.0, "LDA": 68.5}, "steepest_slope_as_a_field_there_and_back_MV_per_cm": {"r²SCAN+rVV10": [12.3, 12.2], "r²SCAN": [13.2, 13.1], "PBEsol": [13.1, 12.9], "LDA": [13.0, 12.7]}, "reversed_state's_energy_meV_per_formula_unit": {"r²SCAN+rVV10": -1.0, "r²SCAN": -1.0, "PBEsol": -0.8, "LDA": -0.8}, "r²SCAN+rVV10": {"anions'_mean_travel_against_the_cations_A": 0.722, "effective_charge_of_an_anion_over_that_travel_e": -2.02, "images": {"charge_switched_uC_per_cm2": [0.0, 8.9, 20.7, 35.1, 51.6, 69.0, 87.2, 104.0, 118.4, 130.1, 138.8], "energy_meV_per_formula_unit": [0.0, 7.8, 34.4, 71.4, 108.6, 124.7, 107.7, 69.8, 33.2, 6.6, -1.0], "largest_force_left_eV_per_A": 0.05}}, "top": {"r²SCAN+rVV10": {"a_b_c_A": [5.282, 4.991, 4.981], "volume_per_cation_site_A3": 32.83, "by_element": {"Ga": {"coordination": 5.5, "bond_A": 2.021, "bader_charge_e": 2.01}, "Zr": {"coordination": 6.1, "bond_A": 2.127, "bader_charge_e": 2.68}, "Nb": {"coordination": 5.7, "bond_A": 2.0, "bader_charge_e": 2.86}, "O": {"coordination": 3.0, "bond_A": 2.105, "bader_charge_e": -1.33}}, "mean_anion_shifts_from_fluorite_A": {"tetragonal_along_a": 0.369, "polar_along_c": 0.62, "antipolar_along_c": 0.62}}, "gap_eV": {"r²SCAN+rVV10": 3.74, "HSE06": 4.78}}}}, "easiest_uniform_route": {"r²SCAN+rVV10": "by the tetragonal structure or with the layers changing roles (within 2 meV)", "note": "r²SCAN+rVV10 counts the second band with the layers changing roles. The other methods have only the first bands."}, "lowest_free_path_found": {"search": "PET-MAD relaxed 14 paths, towards 3 reversed states. The one that was kept, by its r²SCAN+rVV10 top, began as the route with the layers changing roles, taken as a moving front. It has 2 high summits in PET-MAD, of which r²SCAN+rVV10 refined 1. No path began from the second, lower band with the layers changing roles, which might have led to a lower one.", "barrier_meV_per_formula_unit": {"r²SCAN+rVV10": 21.2, "r²SCAN": 19.8, "PBEsol": 22.0, "LDA": 18.5, "HSE06": 20.1}, "r²SCAN+rVV10": {"barrier_eV_per_cell": 0.68, "barrier_over_the_lowest_uniform_one": 0.78, "rows_of_oxygen_at_the_top": {"under a fifth of the way": 2, "on their way": 6, "over four fifths of the way": 8}}, "top": {"r²SCAN+rVV10": {"a_b_c_A": [5.246, 5.075, 5.084], "volume_per_cation_site_A3": 33.84, "by_element": {"Ga": {"coordination": 4.0, "bond_A": 1.901, "bader_charge_e": 1.99}, "Zr": {"coordination": 6.3, "bond_A": 2.134, "bader_charge_e": 2.69}, "Nb": {"coordination": 5.6, "bond_A": 1.996, "bader_charge_e": 2.88}, "O": {"coordination": 3.1, "bond_A": 2.121, "bader_charge_e": -1.34}}, "mean_anion_shifts_from_fluorite_A": {"tetragonal_along_a": 0.324, "polar_along_c": -0.124, "antipolar_along_c": 0.098}}, "gap_eV": {"r²SCAN+rVV10": 3.8, "HSE06": 4.9}}}, "changes": {"from": "ZrO2, stress-free", "the barrier to uniform reversal by the tetragonal structure, in meV per formula unit": {"r²SCAN+rVV10": -14.9, "r²SCAN": -15.6, "PBEsol": -13.5, "HSE06": -16.0, "methods_agree_on_the_sign": "yes"}, "the barrier to uniform reversal with the layers changing roles, in meV per formula unit": {"r²SCAN+rVV10": -22.4, "r²SCAN": -21.7, "PBEsol": -21.3, "HSE06": -20.7, "methods_agree_on_the_sign": "yes among these, but there is no value in LDA", "note": "The other case's record lists a doubt on this."}, "the barrier to uniform reversal across the cation planes, in meV per formula unit": {"r²SCAN+rVV10": -4.4, "r²SCAN": -3.7, "PBEsol": -4.9, "LDA": -5.6, "HSE06": -4.0, "methods_agree_on_the_sign": "yes"}, "the barrier on the lowest free path found, in meV per formula unit": {"r²SCAN+rVV10": -21.0, "r²SCAN": -21.0, "PBEsol": -19.6, "LDA": -19.8, "HSE06": -20.8, "methods_agree_on_the_sign": "yes", "note": "The two paths lead to different reversed states, by different routes, which the methods can rank differently. The two paths differ in kind, as only one has its rows in step at its top."}, "the polarisation that reverses by the tetragonal structure, in μC/cm²": {"r²SCAN+rVV10": -2.5, "r²SCAN": -2.9, "PBEsol": -2.4, "LDA": -1.8, "methods_agree_on_the_sign": "yes"}, "the polarisation that reverses across the cation planes, in μC/cm²": {"r²SCAN+rVV10": 2.9, "r²SCAN": 3.3, "PBEsol": 2.8, "LDA": 2.4, "methods_agree_on_the_sign": "yes"}}, "r²SCAN+rVV10_structure_at_the_top_by_the_tetragonal_structure": {"cell_A": [[10.508, 0.0, 0.0], [0.0, 10.154, 0.0], [0.0, 0.0, 10.169]], "fractional_positions": {"Ga": "0.9957 0.9958 0.0215", "Zr": "0.9917 0.0046 0.5247; 0.0013 0.2399 0.2649; 0.0069 0.2382 0.7827; 0.9931 0.4969 0.0221; 0.9907 0.5050 0.5262; 0.0035 0.7546 0.2667; 0.0062 0.7482 0.7816; 0.2594 0.0081 0.2789; 0.2571 0.0020 0.7809; 0.2442 0.2487 0.0303; 0.2386 0.2455 0.5335; 0.2539 0.5032 0.7791; 0.2472 0.7508 0.0262; 0.2351 0.7488 0.5276; 0.4928 0.0069 0.0282; 0.4911 0.0054 0.5281; 0.5104 0.2494 0.2804; 0.5032 0.2495 0.7779; 0.4947 0.5065 0.0270; 0.4932 0.5048 0.5281; 0.5109 0.7503 0.2760; 0.5057 0.7468 0.7751; 0.7597 0.9977 0.2708; 0.7565 0.0050 0.7759; 0.7408 0.2449 0.0214; 0.7428 0.2440 0.5257; 0.7620 0.5011 0.2759; 0.7569 0.5046 0.7743; 0.7439 0.7465 0.0243; 0.7425 0.7470 0.5266", "Nb": "0.2565 0.5077 0.2815", "O": "0.1565 0.1320 0.1652; 0.1019 0.1290 0.4077; 0.1431 0.1161 0.6584; 0.1009 0.1075 0.9140; 0.0868 0.3606 0.1250; 0.1730 0.3750 0.3763; 0.0828 0.3569 0.6256; 0.1592 0.3554 0.8764; 0.1571 0.6201 0.1592; 0.1010 0.6226 0.4001; 0.1432 0.6157 0.6526; 0.1050 0.6147 0.9056; 0.0874 0.8651 0.1152; 0.1606 0.8665 0.3754; 0.0816 0.8572 0.6237; 0.1704 0.8473 0.8651; 0.4009 0.1427 0.1467; 0.3542 0.1396 0.4002; 0.3918 0.1361 0.6492; 0.3522 0.1325 0.9001; 0.3289 0.4029 0.1391; 0.4157 0.3982 0.3763; 0.3366 0.3896 0.6346; 0.4062 0.3839 0.8914; 0.4014 0.6425 0.1433; 0.3464 0.6338 0.3908; 0.3925 0.6378 0.6423; 0.3548 0.6322 0.8952; 0.3377 0.8974 0.1285; 0.4141 0.8905 0.3789; 0.3327 0.8934 0.6268; 0.4139 0.8882 0.8820; 0.6496 0.1173 0.1479; 0.6033 0.1163 0.3994; 0.6430 0.1171 0.6489; 0.6010 0.1177 0.8977; 0.5846 0.3614 0.1277; 0.6655 0.3600 0.3777; 0.5835 0.3597 0.6273; 0.6585 0.3636 0.8778; 0.6506 0.6155 0.1468; 0.6012 0.6171 0.3976; 0.6433 0.6171 0.6475; 0.6033 0.6168 0.8962; 0.5909 0.8647 0.1288; 0.6639 0.8602 0.3784; 0.5840 0.8606 0.6273; 0.6643 0.8600 0.8767; 0.9053 0.1101 0.1384; 0.8518 0.1352 0.3901; 0.8947 0.1367 0.6431; 0.8481 0.1447 0.8862; 0.8402 0.3718 0.1352; 0.9204 0.3904 0.3756; 0.8307 0.3951 0.6224; 0.9099 0.3913 0.8750; 0.9028 0.6179 0.1508; 0.8514 0.6341 0.3985; 0.8943 0.6363 0.6498; 0.8552 0.6355 0.8976; 0.8413 0.8625 0.1461; 0.9134 0.8909 0.3805; 0.8347 0.8922 0.6286; 0.9158 0.8967 0.8855"}}, "notes_on_the_results": {"doubts": ["In LDA the band with the layers changing roles settled on another way than in r²SCAN+rVV10, so its top (28.1 meV per formula unit) isn't counted as this route's barrier.", "In r²SCAN+rVV10 the band with the layers changing roles turns sharply at its highest image, which thus wasn't climbing when the band ended. So that barrier is only that image's height, and may be no saddle's."]}, "run_times": ["tighter r²SCAN+rVV10 relaxations of the phases in our DFT code, 12 runs (96 atoms): 50 to 432 s each on 8 vCPUs (AMD EPYC, Intel Xeon).", "one route's r²SCAN+rVV10 relaxations and elastic bands in our DFT code, with starts and steps from PET-MAD, 4 runs (96 atoms): 439 to 1,011 s each on 8 vCPUs (AMD EPYC).", "a search for paths with PET-MAD, and its r²SCAN+rVV10 saddles in our DFT code, 2 runs (96 atoms): 989 to 1,003 s each on 16 vCPUs (AMD EPYC).", "r²SCAN+rVV10 single points in our DFT code, with a search for lower electronic states and Bader charges (96 atoms): 817 s on 16 vCPUs (AMD EPYC).", "the phases, bands and saddle relaxed again in r²SCAN, in our DFT code, with steps from PET-MAD (96 atoms): 1,670 s on 8 vCPUs (AMD EPYC).", "tighter r²SCAN relaxations of the phases in our DFT code (96 atoms): 165 s on 8 vCPUs (AMD EPYC).", "r²SCAN single points in our DFT code, with a search for lower electronic states (96 atoms): 304 s on 16 vCPUs (AMD EPYC).", "the phases, bands and saddle relaxed again in PBEsol, in our DFT code, with steps from PET-MAD (96 atoms): 1,320 s on 8 vCPUs (AMD EPYC).", "tighter PBEsol relaxations of the phases in our DFT code (96 atoms): 130 s on 8 vCPUs (AMD EPYC).", "PBEsol single points in our DFT code, with a search for lower electronic states (96 atoms): 90 s on 16 vCPUs (AMD EPYC).", "the phases, bands and saddle relaxed again in LDA, in our DFT code, with steps from PET-MAD (96 atoms): 1,858 s on 8 vCPUs (AMD EPYC).", "tighter LDA relaxations of the phases in our DFT code (96 atoms): 127 s on 8 vCPUs (Intel Xeon).", "LDA single points in our DFT code, with a search for lower electronic states (96 atoms): 79 s on 16 vCPUs (AMD EPYC).", "HSE06 single points in our DFT code, with a search for lower electronic states (96 atoms): 73 s on one H200.", "r²SCAN+rVV10 single points in our DFT code, with a search for lower electronic states and Berry phases (96 atoms): 1,113 s on 16 vCPUs (AMD EPYC).", "r²SCAN single points in our DFT code, with a search for lower electronic states and Berry phases (96 atoms): 1,036 s on 16 vCPUs (Intel Xeon).", "PBEsol single points in our DFT code, with a search for lower electronic states and Berry phases (96 atoms): 283 s on 16 vCPUs (AMD EPYC).", "LDA single points in our DFT code, with a search for lower electronic states and Berry phases (96 atoms): 216 s on 16 vCPUs (AMD EPYC).", "r²SCAN+rVV10 single points in our DFT code, with a search for lower electronic states, 3 runs (96 atoms): 82 to 111 s each on 16 vCPUs (AMD EPYC).", "HSE06 single points in our DFT code, with a search for lower electronic states (96 atoms): 66 s on one H100."]}